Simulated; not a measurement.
{"molecule": "La(allyl)3", "what": "How tris(allyl)lanthanum ionises, takes up an electron and breaks into ions, in the gas", "formula": "C9H15La", "ligands": {"allyl": "allyl"}, "about": "Each species is calculated as one molecule in vacuum, in its lowest form found. Molecules are chosen to fill series, and some have never been made.", "series": ["The ions of M(allyl)3, in the gas", "The ions of LaX3, in the gas", "Ions by the loss of allyl from M(allyl)3, in the gas", "Ions by the loss of X from LaX3, in the gas"], "method": {"program": "PySCF 2.15.1, with density fitting. Our own code converges most of its orbitals, by direct minimisation, moves the atoms, and does some of its sums in a faster order.", "structures": "Relaxed in ωB97X-D3(BJ) and def2-TZVP (def2-SVP on C and H past 12 atoms), with core potentials beyond Kr, and with diffuse s and p functions for an anion. Differences of its forces gave the harmonic vibrations. Hirshfeld's charges and spins rest on spherical, spin-restricted Hartree–Fock atoms in their ground configurations, with fractional fillings.", "search": "A neutral's shapes, conformers and spins were searched with the learned potential OrbMol-v2, and then with DFT. Each ion was relaxed in its likely spins, first in def2-SVP, from the neutral's structure, from forms that the potential proposed and, with up to 8 atoms, from stretched and bent ones. It's the lowest form that any start reached, even if its bonds changed. Other isomers weren't searched for, and may lie lower.", "energies": "Differences of single points on those structures, with all electrons and scalar relativity (X2C), in x2c-TZVPPall with diffuse s, p and d functions (on H, x2c-TZVPall with a diffuse s). Each electronic state is the lowest found in ωB97X-D3(BJ), and the other methods start from it. Open shells are unrestricted, and so is a singlet where that was found to lower it. The main method is ωB97M-V, whose VV10 term is added after convergence, and B2GP-PLYP is a double hybrid. Each species has the spin that is lowest in ωB97M-V, unless all three other functionals put another lower. PBE0, and r²SCAN more so, tend to spread a hole or an extra electron too widely, which makes such ions too stable. An anion counts only if it holds its electron, in ωB97M-V and at its own structure, since the energy of one that doesn't depends on the basis.", "shared_terms": "Every method's value includes the same spin–orbit shift, from two-component X2C with Boettger's screening, in a split-valence basis, with 30% exact and 70% non-collinear Slater exchange, whose spin part is scaled where a transition metal's spin would otherwise change. In tests that scaling itself lowered a state by up to 0.14 eV (2% of an ionisation energy), and which states had it isn't recorded. The shift can also miss much of a degenerate level's lowering, which matters most in small radicals of heavy metals. Adiabatic values and thresholds are for 0 K, with the same unscaled zero-point energies. Vertical ones have none. An affinity is positive where the anion lies below the neutral.", "neutrals_whose_search_was_refined_in_PBE0-D3(BJ)_in_dft": ["La(allyl)3", "La(allyl)2", "allyl"]}, "checks_against_measurements": ["On 24 measured vertical ionisation energies of transition metals' compounds (d⁰ and d¹⁰ halides and oxides, metallocenes and two carbonyls), ωB97M-V is off by a mean of 0.22 eV (2.3%), which passes the limit of 5% that was set beforehand, as do its trends. It had no case like this one, so this counts as unchecked.", "On 23 measured adiabatic ionisation energies of transition metals' compounds (small oxides, carbonyls, Cp compounds and three monofluorides), ωB97M-V is off by a mean of 0.22 eV (2.9%), which passes the limit of 5% that was set beforehand, as do its trends. It had no case like this one, so this counts as unchecked.", "On 36 measured adiabatic electron affinities of transition metals' compounds (mostly oxides and carbonyls, with only two halides), ωB97M-V is off by a mean of 0.20 eV (9.8%), which passes the limit of 12% that was set beforehand, as do its trends. It had no case like this one, so this counts as unchecked.", "On 14 measured vertical detachment energies (two thirds of them of metal halides' closed-shell anions), ωB97M-V is off by a mean of 0.13 eV (2.7%), but that is too few to judge. It gave no value for 1 more. Its mean signed error is -2.0%, and its largest is 0.22 eV. Its differences between related molecules are 17% off, and 5 of the 5 that are clearly not zero have the right sign. The other methods' mean errors are PBE0-D3(BJ) 11.1% on 14, r²SCAN-D4 15.0% on 14, B2GP-PLYP-D3(BJ) 5.4% on 14, CCSD(T) 1.2% on 14.", "On 16 measured thresholds of dissociative ionisation (of halomethanes, three hydrides and three carbonyls), ωB97M-V is off by a mean of 0.25 eV (2.1%), which passes the limit of 3% that was set beforehand, as do its trends. It had no case like this one, so this counts as unchecked.", "Vertical affinities and the other thresholds have no check of their own."], "check_of_the_search": "120 of these molecules, of up to 25 atoms, were drawn at random and calculated again from other starts, with twice the search. Of 63 main-group ones, 59 kept their ionisation energies and adiabatic affinity within 0.05 eV (about 0.5% of an ionisation energy), and in 1 a value changed by over 0.2 eV or only one search found the ion. Of 57 with a transition metal, 54 kept their ionisation energies and adiabatic affinity within 0.05 eV (about 0.5% of an ionisation energy), and in none a value changed by over 0.2 eV or only one search found the ion.", "check_in_a_second_code": "Psi4 1.11 repeated ωB97M-V's single points for 56 small molecules drawn at random, from its own first guess and with no search for the electronic state. Of 99 adiabatic ionisation energies and affinities, 88 agree within 0.02 eV (about 0.2% of an ionisation energy, or 1% of an affinity), and 9 differ by over 0.1 eV. In 8 of those Psi4's total energies are the higher, as they would be if it stopped in a higher state. The median difference is 0.3 meV. ", "ionisation": {"vertical_ionisation_energy": {"eV": {"ωB97M-V": 7.4, "PBE0-D3(BJ)": 6.98, "r²SCAN-D4": 6.8, "B2GP-PLYP-D3(BJ)": 7.36}, "agreement": "They agree on its sign, and span 0.60 eV (8% of ωB97M-V's).", "of_which_eV": {"spin–orbit": 0.0}}, "adiabatic_ionisation_energy": {"eV": {"ωB97M-V": 6.83, "PBE0-D3(BJ)": 6.73, "r²SCAN-D4": 6.67, "B2GP-PLYP-D3(BJ)": 6.83}, "agreement": "They agree on its sign, and span 0.16 eV (2% of ωB97M-V's).", "of_which_eV": {"zero-point": -0.01, "spin–orbit": -0.01}}, "the_ion's_relaxation_from_the_neutral's_structure_in_ωB97M-V_eV": -0.54, "the_orbital_that_is_emptied_in_ωB97M-V": {"percent_on": {"C 2p": 85, "La 5d": 10}, "rms_radius_Å": 2.1, "without_that_electron_it_is_a": "doublet"}}, "attachment": {"adiabatic_electron_affinity": {"eV": {"ωB97M-V": 0.27, "PBE0-D3(BJ)": 0.4, "r²SCAN-D4": 0.47, "B2GP-PLYP-D3(BJ)": 0.38}, "agreement": "They agree on its sign, and span 0.20 eV (74% of ωB97M-V's).", "of_which_eV": {"zero-point": 0.12, "spin–orbit": 0.0}}, "anion's_vertical_detachment_energy": {"eV": {"ωB97M-V": 0.35, "PBE0-D3(BJ)": 0.5, "r²SCAN-D4": 0.56, "B2GP-PLYP-D3(BJ)": 0.46}, "agreement": "They agree on its sign, and span 0.21 eV (60% of ωB97M-V's).", "of_which_eV": {"spin–orbit": 0.0}}, "the_extra_electron's_orbital_in_the_relaxed_anion_in_ωB97M-V": {"percent_on": {"La 5d": 57, "C 2p": 22, "La 6s": 14, "beyond the free atoms' filled and partly filled shells": 4}, "rms_radius_Å": 2.6, "without_that_electron_it_is_a": "singlet"}, "notes": ["At the neutral's structure, La(allyl)3⁻ isn't bound in these calculations, so no vertical affinity is given."]}, "breaking": {"a_threshold_is": "The least energy that an electron has to bring, for two parts at rest in their lowest forms. An ion can appear later than that, since no barrier or rate of breaking is calculated, and attachment happens only at the molecule's resonances, which aren't calculated either. A negative threshold means that the step gives out energy. To break a bond into neutrals or an ion pair, an electron usually has to excite the molecule first, which can take several eV more than the energy given. Only the breaks that are listed were calculated, and another, such as one within a ligand or the loss of H2 or HX, may need less.", "breaks": [{"parts": [{"species": "La(allyl)2", "name": "bis(allyl)lanthanum", "spins": {"La(allyl)2": "doublet"}, "notes": ["Its ions weren't calculated here."]}, {"species": "allyl", "name": "allyl radical", "spins": {"allyl": "doublet", "allyl⁺": "singlet", "allyl⁻": "singlet"}, "in_ωB97M-V_eV": {"adiabatic ionisation energy": 8.01, "adiabatic electron affinity": 0.49}}], "thresholds": [{"bond dissociation energy at 0 K": "La(allyl)3 → La(allyl)2 + allyl", "eV": {"ωB97M-V": 3.1, "PBE0-D3(BJ)": 2.86, "r²SCAN-D4": 2.73, "B2GP-PLYP-D3(BJ)": 3.12}, "agreement": "They agree on its sign, and span 0.39 eV (13% of ωB97M-V's).", "of_which_eV": {"zero-point": -0.08, "spin–orbit": 0.0}}, {"dissociative ionisation": "e⁻ + La(allyl)3 → La(allyl)2 + allyl⁺ + 2 e⁻", "eV": {"ωB97M-V": 11.11, "PBE0-D3(BJ)": 11.05, "r²SCAN-D4": 11.03, "B2GP-PLYP-D3(BJ)": 11.09}, "agreement": "They agree on its sign, and span 0.08 eV (1% of ωB97M-V's).", "of_which_eV": {"zero-point": -0.02, "spin–orbit": 0.0}, "dissociation_energy_of_La(allyl)3⁺_into_these_in_ωB97M-V_eV": 4.28}, {"dissociative attachment": "e⁻ + La(allyl)3 → La(allyl)2 + allyl⁻", "eV": {"ωB97M-V": 2.62, "PBE0-D3(BJ)": 2.46, "r²SCAN-D4": 2.39, "B2GP-PLYP-D3(BJ)": 2.65}, "agreement": "They agree on its sign, and span 0.26 eV (10% of ωB97M-V's).", "of_which_eV": {"zero-point": -0.16, "spin–orbit": 0.0}, "dissociation_energy_of_La(allyl)3⁻_into_these_in_ωB97M-V_eV": 2.89}]}], "notes": ["Some or all of the channels that give an ion of La(allyl)2 are missing here, and they may need much less than those given."]}, "structures": [{"species": "La(allyl)3", "spin": "singlet", "in_ωB97X-D3(BJ)": {"parts": [{"part": "La", "count": 1, "Hirshfeld_charge_e": 0.65}, {"part": "allyl", "count": 3, "distances_Å": {"La–C": [2.649, 2.742, 2.756]}, "Hirshfeld_charge_e": -0.21}], "angles_degrees": {"allyl–La–allyl": [114]}, "zero_point_energy_eV": 5.635, "atoms_Å": "La 0.000 0.000 0.000; C -1.474 0.954 2.106; C -1.983 -0.316 1.888; C -1.217 -1.499 1.813; H -0.514 1.074 2.628; H -2.116 1.837 2.070; H -3.017 -0.376 1.517; H -0.291 -1.550 2.412; H -1.719 -2.460 1.664; C -1.943 1.170 -1.542; C -1.024 0.694 -2.463; C -0.535 -0.629 -2.517; H -2.641 0.473 -1.058; H -2.214 2.227 -1.505; H -0.467 1.447 -3.039; H -1.207 -1.439 -2.185; H 0.173 -0.913 -3.301; C 2.548 0.520 0.506; C 1.952 1.756 0.839; C 1.131 2.498 0.007; H 2.806 0.343 -0.553; H 3.203 0.023 1.227; H 1.952 2.029 1.904; H 0.636 3.405 0.359; H 1.212 2.382 -1.084"}}, {"species": "La(allyl)3⁺", "spin": "doublet", "⟨S²⟩_in_ωB97M-V": 0.78, "starts_relaxed": {"by the learned potential": 28, "by DFT": 3}, "in_ωB97X-D3(BJ)": {"parts": [{"part": "La", "count": 1, "Hirshfeld_charge_e": 0.77, "Hirshfeld_spin": 0.09}, {"part": "allyl", "count": 1, "distances_Å": {"La–C": [2.6, 2.623, 2.711]}, "Hirshfeld_charge_e": -0.08, "Hirshfeld_spin": 0.01}, {"part": "allyl", "count": 1, "distances_Å": {"La–C": [2.994, 3.008, 3.099]}, "Hirshfeld_charge_e": 0.38, "Hirshfeld_spin": 0.9}, {"part": "allyl", "count": 1, "distances_Å": {"La–C": [2.574, 2.687, 2.719]}, "Hirshfeld_charge_e": -0.07, "Hirshfeld_spin": 0.0}], "angles_degrees": {"allyl–La–allyl": [109, 111, 113]}, "zero_point_energy_eV": 5.628, "atoms_Å": "La 0.000 0.000 0.000; C -1.449 0.990 1.918; C -2.016 -0.283 1.790; C -1.263 -1.461 1.775; H -0.524 1.087 2.511; H -2.067 1.890 1.881; H -3.056 -0.345 1.435; H -0.327 -1.487 2.360; H -1.746 -2.433 1.633; C -2.173 1.382 -1.725; C -1.213 0.888 -2.606; C -0.961 -0.472 -2.796; H -2.847 0.706 -1.183; H -2.332 2.456 -1.598; H -0.603 1.611 -3.162; H -1.601 -1.232 -2.325; H -0.224 -0.820 -3.527; C 2.379 0.680 0.710; C 1.732 1.931 0.816; C 0.977 2.494 -0.203; H 2.784 0.403 -0.280; H 2.956 0.292 1.554; H 1.610 2.350 1.824; H 0.430 3.428 -0.049; H 1.240 2.260 -1.247"}}, {"species": "La(allyl)3⁻", "spin": "doublet", "⟨S²⟩_in_ωB97M-V": 0.75, "starts_relaxed": {"by the learned potential": 28, "by DFT": 3}, "in_ωB97X-D3(BJ)": {"parts": [{"part": "La", "count": 1, "Hirshfeld_charge_e": 0.42, "Hirshfeld_spin": 0.58}, {"part": "allyl", "count": 2, "distances_Å": {"La–C": [2.731, 2.751, 2.756]}, "Hirshfeld_charge_e": -0.5, "Hirshfeld_spin": 0.17}, {"part": "allyl", "count": 1, "distances_Å": {"La–C": [2.754, 2.757, 2.815]}, "Hirshfeld_charge_e": -0.43, "Hirshfeld_spin": 0.08}], "angles_degrees": {"allyl–La–allyl": [118, 121, 122]}, "zero_point_energy_eV": 5.517, "atoms_Å": "La 0.000 0.000 0.000; C 1.081 -0.009 2.529; C 1.203 -1.329 2.060; C 1.912 -1.757 0.924; H 0.497 0.206 3.429; H 1.859 0.729 2.281; H 0.507 -2.061 2.498; H 1.935 -2.816 0.654; H 2.751 -1.152 0.549; C 0.786 2.593 -0.465; C 0.828 1.954 -1.717; C 1.613 0.842 -2.069; H 0.131 3.455 -0.308; H 1.653 2.528 0.207; H 0.019 2.213 -2.418; H 1.559 0.424 -3.078; H 2.546 0.642 -1.521; C -2.471 0.290 -1.188; C -2.559 -0.989 -0.629; C -2.298 -1.347 0.698; H -2.540 1.180 -0.542; H -2.652 0.448 -2.255; H -2.655 -1.821 -1.343; H -2.358 -0.588 1.494; H -2.357 -2.392 1.016"}}], "run_times": ["ωB97X-D3(BJ) relaxations of a neutral species, with its vibrations, and its single points in four functionals and with spin–orbit coupling, and its ions at that structure, its Hartree–Fock orbitals and its dipole in small fields, in PySCF (25 atoms): 1,804 s on 16 vCPUs (AMD EPYC).", "search over the ions' shapes, conformers and spins, with the learned potential OrbMol-v2, 2 runs (8 to 25 atoms): 38 to 279 s each on 4 vCPUs (AMD EPYC).", "ωB97X-D3(BJ) relaxations of a cation, with its vibrations, and its single points in four functionals and with spin–orbit coupling, in PySCF (25 atoms): 1,996 s on 16 vCPUs (AMD EPYC).", "ωB97X-D3(BJ) relaxations of an anion, with its vibrations, and its single points in four functionals and with spin–orbit coupling, in PySCF (25 atoms): 2,473 s on 16 vCPUs (AMD EPYC).", "ωB97X-D3(BJ) relaxations of a neutral species, with its vibrations, and its single points in four functionals and with spin–orbit coupling, in PySCF (17 atoms): 675 s on 8 vCPUs (AMD EPYC).", "ωB97X-D3(BJ) relaxations of a neutral species, with its vibrations, and its single points in four functionals and with spin–orbit coupling, and its ions at that structure, its Hartree–Fock orbitals and its dipole in small fields, in PySCF (8 atoms): 275 s on 4 vCPUs (AMD EPYC).", "ωB97X-D3(BJ) relaxations of a cation, with its vibrations, and its single points in four functionals and with spin–orbit coupling, in PySCF (8 atoms): 130 s on 4 vCPUs (AMD EPYC).", "ωB97X-D3(BJ) relaxations of an anion, with its vibrations, and its single points in four functionals and with spin–orbit coupling, in PySCF (8 atoms): 205 s on 4 vCPUs (AMD EPYC)."]}